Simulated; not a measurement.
{"formula": "Ag2InSbS4", "space_group": "Pmn2_1", "property": "surface energy and band edges", "of": {"face": "(1 0 0)", "terminations": ["InSbS2, with S at 2.14 Å beneath it as cut", "S, with Ag at 0.15 Å beneath it as cut"]}, "method": {"name": "r²SCAN+rVV10 on a slab", "program": "dft"}, "notes": ["The cut breaks 4.9 Ag–S (2.60 to 2.61 Å), 2.5 In–S (2.44 Å) and 2.5 Sb–S (2.64 Å) bonds per nm², for the two new faces together.", "The slab's two sides differ, so its energy and stress are their means, and any pair of numbers is in the order of the terminations.", "The slab is bare and stoichiometric. A learned potential (PET-OMat) chose its cut.", "The values leave out spin–orbit coupling.", "The remaining notes are on the crystal's structure and ground state.", "r²SCAN+rVV10 puts Cu's and Ag's filled d levels too high, so such a compound's gap is typically 0.6 to 1.1 eV too narrow, and can close."], "caution": "Some of these results are doubtful; see the notes after them.", "values": {"mean_surface_energy_J_per_m2": null, "ionisation_energy_eV": null, "electron_affinity_eV": null}, "structure": {"cell": {"a": 9.41, "b": 6.481, "c": 6.256}, "sites": [["Ag", "4b", 0.2433, 0.1893, 0], ["In", "2a", 0, 0.3536, 0.4957], ["Sb", "2a", 0, 0.7341, 0.0232], ["S", "2a", 0, 0.3559, 0.0919], ["S", "2a", 0, 0.7183, 0.625], ["S", "4b", 0.2269, 0.1987, 0.5927]], "relaxed_in": "r²SCAN+rVV10", "starting_structure": "a calculated one from the Alexandria database", "slab": {"atoms": 96, "thickness_A": 28.2, "surface_cell": {"a": 6.48, "b": 12.51, "gamma": 90.0}}}, "ground_state": {"method": "r²SCAN+rVV10", "program": "dft", "energy_above_hull_meV_per_atom": 71, "magnetic_order": "none"}, "notes_on_the_results": {"notes": ["As cut, the slab has an electric field inside, from a polar cut or from charge that passes between its sides, and it wasn't relaxed. Another termination of this face needn't have one. Such a field tilts a slab's levels, and makes its energy depend on its thickness. So its figures are unreliable, and none is given as a value."], "on_the_method": {"known_error": "None applies, since it gives no value."}}, "run_times": {"this_property": ["The learned potential PET-OMat, first guess at the structure, which DFT may not use (16 atoms): 9 s on 4 vCPUs (AMD EPYC).", "The learned potential PET-OMat, screening and relaxations of candidate slabs, 3 runs (at most 128 atoms): from 86 s (1 face) to 6.7 min (12 faces) on 16 vCPUs (AMD EPYC), summing to 9.7 min.", "r²SCAN+rVV10 relaxation in a fixed cell, 8 runs (cell with vacuum): from 16 s (32 atoms, 6 k-points, 7 steps) to 68 s (96 atoms, 6 k-points, 5 steps) on 16 vCPUs, summing to 6.0 min.", "r²SCAN+rVV10 single point, 15 runs: from 7 s (32 atoms, 24 k-points) to 3.3 min (96 atoms, 45 k-points, cell with vacuum) on 16 vCPUs, summing to 15 min.", "r²SCAN+rVV10 single point, 3 runs: from 22 s (16 atoms, 48 k-points) to 39 s (32 atoms, 4 k-points, cell with vacuum) on 4 vCPUs (Intel Xeon), summing to 84 s.", "r²SCAN+rVV10 single point with band energies, 4 runs (bands at 14 k-points, cell with vacuum): from 32 s (48 atoms, 12 k-points) to 6.5 min (96 atoms, 8 k-points) on 16 vCPUs, summing to 11 min.", "r²SCAN+rVV10 single point with band energies, 2 runs (16 atoms, bands at 1 k-point): 25 s (24 k-points) and 38 s (54 k-points) on 4 vCPUs (Intel Xeon).", "HSE06 single point with band energies (16 atoms, 54 k-points, bands at 9 k-points): 90 s on 16 vCPUs (Intel Xeon).", "HSE06 single point, 2 runs (cell with vacuum): 33 s (32 atoms, 4 k-points) and 65 s (64 atoms, 2 k-points) on 16 vCPUs (AMD EPYC).", "Together these used 12 vCPU-hours.", "These runs were for 5 cuts of its faces together."]}}